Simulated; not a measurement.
{"material": "amorphous Ta₅₉Nb₂₃Al₁₈", "family": "amorphous metals", "design": {"base": "Ta", "second": "Nb", "second_percent": 23, "third": "Al", "third_percent": 18, "fourth": null, "fourth_percent": 0}, "nominal_atomic_percent": {"Al": 18.0, "Nb": 23.0, "Ta": 59.0}, "method": "One cell of this glass, which learned potentials quenched from the melt and DFT then relaxed. One cell's values scatter about the glass's. So fast a quench leaves more disorder than a real glass has, and the composition may really crystallise or unmix. VASP then calculated the cells in r²SCAN at one k-point, without spin. A cell counts as relaxed if no force is over 0.15 eV/Å. For the moduli, our DFT code relaxed the atoms of this cell further, to a tolerance of 0.01 eV/Å, in r²SCAN at one k-point, at VASP's volume and with spin treated as in VASP. No atom moved by more than 0.03 Å. Our DFT code then relaxed the atoms again under each of six strains, at ±1%. A cell gives no moduli if an atom then moves by over 0.15 Å. One k-point is coarse for a metal, so a finer mesh could move the moduli either way. The moduli are Voigt's averages, an upper bound. Neighbours are counted within the mean of their solid-angle shells, and their means are over the atoms. The mean bond length averages each kind of bond's median. The formation energy is from the elements' crystals and molecules, whose runs had their own cutoff and k-meshes, with no correction.", "check_against_measurements": {"summary": "Against measurements on amorphous metals, this method's mean error, and its root-mean-square error in a change, were: density 3% high and 9% (31 cases); Young's modulus 9% low and 17% (58 cases, and 2 with no value). Over amorphous materials of all sorts, they were 1% high and 2% for 50 bond lengths, and 1% high and 13% for 53 coordination numbers. No formation energy or thermal conductivity was compared. Magnetisations were compared almost only for alloys rich in Fe, Co and Ni. The spins start parallel, so a dilute alloy can keep a moment here and really be no ferromagnet, as Co₄₅Y₅₅ did, with 0.12 T. Moduli for which DFT relaxed the atoms under strain, as here, weren't compared with measurements. In those that were, a learned potential proposed how the atoms shift, which relaxes them less fully, and so gives stiffer values. So this record's method is probably further below measured moduli, on average, than that comparison shows.", "properties": {"density": {"bar": "missed, with an error in a change of 9%, against a bar of 5.5% and 80% for predicting no change", "least_change_taken_as_resolved": "10%"}, "Young's modulus": {"bar": "unchecked", "least_change_taken_as_resolved": "22%"}}}, "atoms_in_the_cell": {"Al": 18, "Nb": 23, "Ta": 59}, "density_g_per_cm3": 12.256, "youngs_modulus_gpa": 126.673, "mean_coordination": 12.62, "mean_bond_length_angstrom": 2.972, "formation_energy_ev_per_atom": 0.042, "bulk_modulus_gpa": 169.659, "shear_modulus_gpa": 46.044, "failures": [], "structure_from_the_learned_potential": {"cubic_cell_side_angstrom": 12.179, "positions_angstrom": {"Al": [[0.679, 11.917, 8.68], [1.186, 7.749, 10.921], [5.202, 6.519, 1.524], [8.568, 8.177, 11.337], [9.614, 2.976, 10.151], [5.299, 12.115, 10.023], [10.576, 11.673, 0.599], [1.62, 4.482, 5.227], [3.76, 0.935, 6.222], [4.457, 3.747, 5.14], [5.741, 11.27, 2.238], [8.869, 1.503, 0.045], [11.853, 1.459, 4.347], [9.364, 4.046, 3.752], [5.14, 5.033, 8.74], [4.646, 10.565, 12.172], [7.409, 1.581, 10.084], [10.954, 7.293, 9.565]], "Nb": [[10.295, 1.756, 2.32], [8.045, 6.343, 1.218], [5.692, 1.34, 3.897], [7.516, 4.001, 8.593], [10.71, 3.141, 6.044], [2.904, 10.465, 9.987], [3.26, 12.018, 2.102], [1.806, 9.971, 0.371], [1.184, 1.828, 6.536], [3.819, 6.624, 4.106], [4.74, 10.826, 7.675], [9.3, 10.653, 6.457], [10.302, 6.448, 2.671], [8.234, 11.956, 2.076], [4.876, 2.872, 10.35], [6.372, 4.762, 3.385], [6.155, 0.928, 0.379], [11.568, 2.346, 12.014], [3.339, 5.979, 6.932], [2.117, 10.581, 6.723], [11.707, 4.838, 10.433], [8.507, 5.934, 5.666], [0.618, 0.323, 2.007]], "Ta": [[4.73, 2.759, 1.74], [3.381, 0.789, 11.741], [4.045, 8.025, 11.425], [6.313, 9.376, 10.056], [6.672, 0.044, 6.067], [10.176, 7.721, 6.983], [11.129, 7.272, 0.265], [9.306, 9.271, 1.587], [10.045, 4.86, 8.107], [12.165, 3.812, 3.01], [2.337, 8.289, 8.405], [10.469, 11.245, 3.672], [11.313, 0.064, 6.57], [7.797, 6.919, 8.602], [4.391, 9.018, 2.435], [11.906, 2.313, 8.776], [7.48, 11.521, 8.539], [9.186, 9.441, 9.041], [11.325, 9.753, 11.051], [9.396, 8.515, 4.365], [11.233, 5.763, 5.246], [10.23, 0.017, 9.735], [4.248, 11.081, 4.556], [8.134, 10.982, 11.428], [5.75, 1.878, 7.876], [0.797, 6.64, 3.298], [0.622, 5.085, 7.793], [4.992, 7.741, 8.491], [3.065, 3.398, 7.721], [7.196, 10.261, 4.183], [7.608, 2.601, 2.297], [1.311, 7.418, 6.055], [0.782, 0.273, 11.234], [2.43, 7.248, 1.283], [1.937, 2.568, 1.101], [1.84, 3.193, 10.453], [7.019, 3.767, 11.945], [2.923, 4.638, 2.682], [11.866, 9.402, 5.278], [7.405, 3.238, 5.659], [3.804, 4.712, 12.127], [6.215, 6.342, 11.009], [8.882, 1.086, 4.673], [11.888, 9.562, 8.162], [6.746, 7.543, 3.72], [0.788, 5.086, 0.579], [2.182, 9.124, 3.811], [5.987, 5.978, 6.214], [2.815, 5.793, 9.881], [2.975, 0.989, 8.905], [6.639, 8.896, 0.926], [2.521, 2.02, 3.889], [11.984, 9.383, 2.257], [4.379, 8.557, 5.714], [8.965, 1.649, 7.635], [7.206, 8.827, 6.669], [1.35, 11.67, 4.478], [9.9, 4.201, 0.834], [8.985, 5.585, 10.734]]}}, "structure_relaxed_by_dft": {"cubic_cell_side_angstrom": 12.168, "positions_angstrom": {"Al": [[0.794, 11.984, 8.692], [1.143, 7.699, 10.965], [5.142, 6.402, 1.528], [8.571, 8.216, 11.367], [9.55, 3.021, 10.222], [5.343, 12.099, 10.065], [10.537, 11.629, 0.632], [1.618, 4.481, 5.167], [3.818, 0.919, 6.157], [4.502, 3.794, 4.951], [5.77, 11.243, 2.184], [8.86, 1.514, 0.051], [11.852, 1.501, 4.408], [9.444, 3.917, 3.856], [5.146, 5.166, 8.695], [4.597, 10.559, 12.154], [7.413, 1.574, 10.083], [11.023, 7.261, 9.578]], "Nb": [[10.291, 1.723, 2.335], [7.964, 6.36, 1.114], [5.72, 1.274, 3.885], [7.474, 4.016, 8.707], [10.774, 3.185, 6.13], [2.925, 10.435, 9.949], [3.208, 12.029, 2.05], [1.777, 9.971, 0.398], [1.25, 1.879, 6.648], [3.767, 6.619, 4.037], [4.77, 10.855, 7.727], [9.36, 10.659, 6.569], [9.978, 6.37, 2.758], [8.252, 12.022, 2.11], [4.894, 2.917, 10.242], [6.605, 4.812, 3.447], [6.116, 1.016, 0.398], [11.568, 2.279, 12.004], [3.335, 6.023, 6.838], [2.172, 10.573, 6.732], [11.705, 4.754, 10.448], [8.514, 5.935, 5.632], [0.582, 0.365, 2.062]], "Ta": [[4.697, 2.807, 1.786], [3.433, 0.849, 11.693], [3.998, 8.011, 11.386], [6.259, 9.341, 10.039], [6.699, 12.112, 6.079], [10.153, 7.69, 7.028], [11.024, 7.219, 0.318], [9.166, 9.237, 1.712], [10.048, 4.816, 8.133], [0.038, 3.708, 2.898], [2.155, 8.226, 8.394], [10.508, 11.218, 3.704], [11.397, 0.097, 6.625], [7.679, 6.858, 8.569], [4.354, 9.0, 2.402], [11.725, 2.283, 8.785], [7.514, 11.493, 8.584], [9.155, 9.362, 9.091], [11.267, 9.68, 11.135], [9.475, 8.502, 4.442], [11.227, 5.792, 5.256], [10.251, 12.041, 9.647], [4.317, 11.041, 4.511], [8.057, 10.98, 11.471], [5.84, 1.837, 7.838], [0.676, 6.637, 3.216], [0.622, 5.033, 7.741], [4.875, 7.852, 8.417], [3.211, 3.463, 7.574], [7.313, 10.277, 4.162], [7.64, 2.605, 2.337], [1.367, 7.409, 5.887], [0.79, 0.15, 11.292], [2.398, 7.263, 1.29], [1.909, 2.558, 1.013], [1.813, 3.143, 10.198], [7.037, 3.764, 11.881], [2.862, 4.651, 2.604], [11.911, 9.475, 5.463], [7.454, 3.23, 5.733], [3.732, 4.64, 12.032], [6.157, 6.328, 10.988], [8.886, 1.071, 4.738], [11.831, 9.633, 8.29], [6.76, 7.604, 3.67], [0.776, 5.112, 0.543], [2.115, 9.163, 3.737], [5.924, 6.05, 6.122], [2.758, 5.771, 9.816], [3.113, 1.01, 8.844], [6.573, 8.861, 0.871], [2.532, 2.036, 3.887], [11.845, 9.263, 2.315], [4.434, 8.588, 5.622], [9.005, 1.621, 7.66], [7.203, 8.847, 6.659], [1.427, 11.729, 4.504], [9.843, 4.193, 0.836], [9.001, 5.647, 10.715]]}}, "run_times": ["tight r²SCAN relaxation in our DFT code, 6 runs (100 atoms): 45 to 129 s each on 16 vCPUs (AMD EPYC).", "r²SCAN relaxations in our DFT code at a strain of each sign, 31 runs (100 atoms): 70 to 265 s each on 16 vCPUs (AMD EPYC, Intel Xeon)."]}